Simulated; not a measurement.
{"material": "amorphous Zn₀.₉Y₀.₁O₀.₆₄N₀.₂₇ on GaN", "family": "amorphous insulators on GaN and silicon carbide", "design": {"channel": "GaN", "host": "Zn", "guest": "Y", "share": 0.1, "nitrogen": 0.3}, "what": "band alignment of amorphous Zn₀.₉Y₀.₁O₀.₆₄N₀.₂₇ on GaN(0001)", "method": "The line-up is the mean of 10 stacks in r²SCAN, and the insulator's edges are the median of 6 vibrating cells in dielectric-dependent PBE0. All were quenched with the learned potential PET-MAD. The channel's edges are HSE06's, with spin–orbit coupling. The code is our DFT code, but for the channel's lattice and spin–orbit shift and the permittivity, which are VASP's. The interfaces are abrupt, with no interlayer. A stack has a gap if r²SCAN gives it over 0.3 eV at its one k-point. The others are averaged in, and the barriers are unsound if they are the majority. The optical permittivity is from r²SCAN in VASP.", "check_against_measurements": {"summary": "Barriers for holes were compared with 18 photoemission values from three groups, mostly of simple oxides on GaN. A change of insulator within one group's values was 0.63 eV off, against 1.03 eV for predicting no change, but among the metal oxides alone it was hardly better than predicting no change. Barriers for electrons failed the same check (1.6 eV off, no better than no change), and oxynitrides, the interface's own dipole and the other properties are unchecked.", "properties": {"barrier for holes": {"bar": "missed, with an error in a change of 0.63 eV, where 0.5 was allowed and predicting no change gives 1.03", "least_change_taken_as_resolved": "0.65 eV"}}, "failed": {"barrier for electrons": "an error in a change of 1.63 eV, against a bar of 0.50 and 1.60 for predicting no change"}}, "known_limit": "Against 12 measured cases on GaN and SiC, ten of this method's conduction edges were within about 0.8 eV, as often high as low. MgO's was about 3 eV too low, and that of an oxide of Al and Ti 1.5 eV too high. So a change in the barrier for electrons between insulators was no better than predicting none.", "caveats": ["By our own rule, a cell is partly crystallised if its cations' strongest Bragg peak is over half a perfect crystal's. Glassy ones have 0.15 to 0.4 of it, and some lie between.", "The hybrid's gaps of these glasses can miss those of real films by about 2 eV either way. Silica's is 9.9 eV against a measured 8.9 (Afanas'ev and Stesmans, 2000), and MgO's barriers on GaN are 2.3 eV for holes and 0.1 for electrons, against a measured 1.2 and 2.8 (Supardan and colleagues, 2019)."], "against_photoemission": "This very pair wasn't compared. In the check's ZnO on GaN, the barrier for holes is 0.71 eV below one group's measured value. Nitrogen moves the valence edge, and this design may miss by another amount.", "percent_of_stacks_with_a_gap": 90.0, "channel_gap_ev": 3.154, "values": {"electron_barrier_ev": -0.863, "hole_barrier_ev": -0.042, "insulator_gap_ev": 2.248, "density_g_cm3": 5.205, "optical_permittivity": 5.051}, "standard_errors_of_sampling": {"electron_barrier_ev": 0.111, "hole_barrier_ev": 0.117, "insulator_gap_ev": 0.042, "density_g_cm3": 0.04, "optical_permittivity": 0.06}, "partly_crystallised_but_counted_with_the_rest": {"stacks": "0 of 10", "cells_of_the_glass": "0 of 6"}, "definitions": "The barrier for holes is the channel's valence edge less the insulator's, and that for electrons is the insulator's conduction edge less the channel's. By our own rule, the glass's valence edge passes over one filled level for every 20 anions, which in oxides usually puts it 0.2 to 0.7 eV under the highest, and with nitrogen can put it further. Its conduction edge passes over up to as many empty levels that are spread over fewer than ten atoms.", "run_times": ["r²SCAN and HSE06 on the channel's crystal in our DFT code (4 atoms): 11 s on 16 vCPUs (Intel Xeon).", "melt, quench and vibrations of the glass with PET-MAD, 6 runs (134 atoms): 2,686 to 6,058 s each on 4 vCPUs (AMD EPYC).", "r²SCAN relaxation of the glass in our DFT code, 6 runs (134 atoms): 223 to 582 s each on 16 vCPUs (Intel Xeon).", "levels of the glass in our DFT code, once with HSE06 and twice with dielectric-dependent PBE0, 6 runs (134 atoms): 601 to 1,921 s each on 16 vCPUs (AMD EPYC, Intel Xeon).", "melt and quench of the insulator on the channel with PET-MAD, 10 runs (327 atoms): 1,466 to 2,146 s each on 16 vCPUs (AMD EPYC).", "r²SCAN relaxation of the stack in our DFT code, 10 runs (417 atoms): 477 to 1,390 s each on 16 vCPUs (AMD EPYC, Intel Xeon)."]}